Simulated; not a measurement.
{"formula": "Ta2SiC", "space_group": "P6_3/mmc", "property": "plasma frequency and Fermi velocity", "method": {"name": "r²SCAN", "program": "The DFT code and BoltzTraP2 26.3.1", "known_error": "In our tests on 28 metals, its plasma frequencies missed the measured ones by 13% in the median and were mostly too high, most of all in the magnets Fe and FeSn, at 1.7 and 2.6 times the measured."}, "notes": ["BoltzTraP2 interpolated the bands from 400 irreducible k-points. The sums over the Fermi surface are at 300 K, without spin–orbit coupling. The plasma frequency is Drude's, unscreened. All electrons are taken to have one mean free path λ, which isn't calculated. Correlations that make electrons heavier are left out."], "values": {"plasma_frequency_eV": 4.58, "rms_fermi_velocity_1e5_m_per_s": 6.27, "resistivity_times_mean_free_path_1e-16_ohm_m2": 15.5, "lowest_plasma_frequency_eV": 4.12, "highest_plasma_frequency_eV": 5.38, "resistivity_times_mean_free_path_along_best_axis_1e-16_ohm_m2": 11.8, "resistivity_times_mean_free_path_along_worst_axis_1e-16_ohm_m2": 18.4}, "structure": {"cell": {"a": 3.217, "c": 12.246}, "sites": [["Ta", "4f", "1/3", "2/3", 0.5971], ["Si", "2c", "1/3", "2/3", 0.25], ["C", "2a", 0, 0, 0]], "relaxed_in": "r²SCAN", "starting_structure": "a calculated one from the Open Quantum Materials Database"}, "ground_state": {"method": "r²SCAN", "program": "dft", "energy_above_hull_meV_per_atom": 68, "magnetic_order": "none"}, "notes_on_the_results": {"notes": ["The plasma frequency is 4.12 eV in the ab plane and 5.38 along c, with a root mean square of 4.58. On their own k-mesh, these sums have 0.28 states per eV and atom at the Fermi level.", "The resistivity times λ is 18.4 × 10⁻¹⁶ Ω m² in the ab plane and 11.8 along c, with a harmonic mean of 15.5."]}, "run_times": {"this_property": ["r²SCAN single point with band energies, 2 runs (8 atoms, 576 k-points): 10 s (bands at 72 k-points) and 13 s (bands at 176 k-points) on 4 vCPUs (AMD EPYC).", "r²SCAN single point with band energies, 3 runs (8 atoms, 576 k-points): from 7 s to 10 s (both of those: bands at 320 k-points) on 16 vCPUs (AMD EPYC), summing to 24 s.", "BoltzTraP2, band interpolation and Boltzmann transport, 3 runs (8 atoms, 6 bands): from 8 s (72 irreducible k-points) to 10 s (176 irreducible k-points) on 4 vCPUs (AMD EPYC), summing to 26 s.", "Together these used 9.7 vCPU-minutes."]}}